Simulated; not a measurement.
{"formula": "Sc2VB6", "space_group": "P6/mmm", "property": "magnetic moments under pressure", "method": {"name": "r²SCAN, from cells of slightly less and more volume with the shape and atoms relaxed, at 0 K", "program": "dft", "known_error": "In our tests of r²SCAN on three strongly magnetic metals, the net moment's fall with pressure was within 12% of the measured one in two of them, but three times too small in YFe₂, and in 29 crystals whose d ln m/d ln V was 1 or more, another meta-GGA found no magnetic order in half, and typically differed by a factor of two in the rest."}, "caution": "The crystal's structure or ground state is in some doubt; see the notes after the results.", "values": {"log_moment_slope_with_log_volume": 4.08, "hydrostatic_bulk_modulus_GPa": 208}, "structure": {"cell": {"a": 5.326, "c": 3.382}, "sites": [["Sc", "2c", "1/3", "2/3", 0], ["V", "1a", 0, 0, 0], ["B", "6k", 0.3268, 0, 0.5]], "relaxed_in": "r²SCAN", "starting_structure": "a calculated one from the Alexandria database"}, "ground_state": {"method": "r²SCAN", "program": "dft", "energy_above_hull_meV_per_atom": 12, "magnetic_order": "antiferromagnetic"}, "notes_on_the_results": {"notes": ["With 2% less and more volume (steps of 0.02 in ln V), and the shape and atoms relaxed, in the same magnetic order, the pressure changes by +4.32 and −4.00 GPa, which is a bulk modulus of 208 GPa. Each 1% of volume changes a by 0.29% and c by 0.42%.", "The integral of the spin density's size, which is 0.14 μB per atom, changes by −8.10% when squeezed and by +8.22% when stretched, so d ln m/d ln V is 4.08.", "The remaining notes are on the crystal's structure and ground state.", "Only some starts reach its moments, and DFT often gives such a metal moments that the real one lacks, so this one's may not be real."]}, "run_times": {"this_property": ["r²SCAN relaxation in a fixed cell, 5 runs (18 atoms, 800 k-points, spin-polarised): from 10 s (2 steps) to 27 s (3 steps) on 16 vCPUs, summing to 90 s."]}}